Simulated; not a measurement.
{"formula": "FrKSnO3", "space_group": "C2/c", "property": "Mössbauer parameters", "of": {"nucleus": "119Sn"}, "method": {"name": "r²SCAN", "program": "dft", "known_error": "In our tests its isomer shifts missed 27 measured ones by 0.12 mm/s on average, and its splittings were typically a quarter off, and too large for tin(II)."}, "notes": ["The parameters are for atoms at rest. Velocities are for the γ ray of 23.87 keV. The splitting has the sign of eQVzz, for the excited level's tabulated quadrupole moment Q of −132 mb (Stone, IAEA, INDC(NDS)-0833, 2021).", "The isomer shift is against CaSnO₃ or SnO₂, from the density at the nucleus by a straight line that is fitted to the measured shifts of 27 sites. How well it ranks similar crystals hasn't been tested.", "Spin–orbit coupling is left out, which can move the gradients at and beside Sn. In our tests it moved some heavy elements' by next to nothing, and Bi's in Bi₂Se₃ by over half.", "Where the asymmetry is near 1, the signs and Vzz's axis say little.", "The remaining notes are on the crystal's structure and ground state.", "Nearly all the compounds of Fr from which the hull is built are copies of like elements' compounds, so a missing competing phase is likelier than usual.", "The gap in r²SCAN is typically 20 to 30% too narrow, by our tests."], "values": {"sites": {"Sn": {"isomer_shift_mm_per_s": 0.48, "quadrupole_splitting_mm_per_s": -0.85, "Vzz_1e21_V_per_m2": 9.12, "asymmetry": 0.89, "Vzz_axis": "at 90° to its shortest bond (to O)"}}}, "structure": {"cell": {"a": 6.497, "b": 12.583, "c": 5.913, "beta": 96.19}, "sites": [["Fr", "4e", 0, 0.2394, 0.25], ["K", "4e", 0, 0.9144, 0.25], ["Sn", "4e", 0, 0.5494, 0.25], ["O", "4e", 0, 0.7037, 0.25], ["O", "8f", 0.2004, 0.479, 0.4955]], "relaxed_in": "r²SCAN", "starting_structure": "a guess, made by putting other elements into another crystal's structure, with its cell estimated from like compounds, by learned potentials and a fit to DFT's volumes"}, "ground_state": {"method": "r²SCAN", "program": "dft", "energy_above_hull_meV_per_atom": 0, "magnetic_order": "none"}, "notes_on_the_results": {"notes": ["By Löwdin's projections, Sn's valence shell holds 0.89 s and 1.58 p electrons, of which the p orbital along the axis of Vzz holds 0.52 electrons, and the two across it 0.53 each on average. These counts move charge from anions to cations, so they compare only between sites with like neighbours, and to about 0.03 electron. In our tests an imbalance of under 0.2 electron followed the gradient poorly. In a few test crystals an s electron was worth about +3.6 mm/s of shift, and a p electron −0.4."]}, "run_times": {"this_property": ["r²SCAN single point with electric field gradients (12 atoms, 160 k-points): 39 s on 4 vCPUs (Intel Xeon).", "r²SCAN single point (12 atoms, 160 k-points): 62 s on 4 vCPUs (Intel Xeon).", "Together these used 6.7 vCPU-minutes."]}}